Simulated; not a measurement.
{"formula": "La2CrN4", "space_group": "Pnma", "property": "surface energy and band edges", "of": {"face": "(1 0 1)", "termination": "2 N, with La at 0.25 Å beneath it as cut"}, "method": {"name": "r²SCAN on a slab, with HSE06 for the band edges that are marked so", "program": "dft", "known_error": "In our tests on ten faces, ionisation energies were on average 0.4 eV off in HSE06 and 0.8 in r²SCAN, and up to 1.1 and 1.7 too low (MgO), and seven faces' affinities 0.3 and 0.4 eV off on average, and up to 0.9 and 1.2; the surface energy is untested."}, "notes": ["The slab has no spin, so any moment that Cr would take up at the face is left out.", "The band edges are the crystal's own, and leave out the face's states in the gap.", "The slab is bare and stoichiometric. A learned potential (PET-OMat) chose its cut and starting positions, from which r²SCAN relaxed it, with its middle held. A reconstruction may have been missed.", "The remaining notes are on the crystal's structure and ground state.", "The gap in r²SCAN is typically 20 to 30% too narrow, by our tests."], "values": {"surface_energy_J_per_m2": 1.11, "ionisation_energy_eV": 4.04, "electron_affinity_eV": 2.3, "ionisation_energy_hse06_eV": 4.39, "electron_affinity_hse06_eV": 1.94, "gap_at_face_eV": 1.22, "filled_surface_states_above_valence_top_eV": 0.2, "empty_surface_states_below_conduction_bottom_eV": 0.32, "tensile_surface_stress_averaged_over_directions_N_per_m": 0.5, "outer_atoms_move_out_from_slab_middle_A": {"N": -0.18}}, "structure": {"cell": {"a": 7.3, "b": 5.552, "c": 10.063}, "sites": [["La", "4c", 0.0169, 0.25, 0.1901], ["La", "4c", 0.3452, 0.25, 0.9242], ["Cr", "4c", 0.2745, 0.25, 0.5742], ["N", "4c", 0.0087, 0.25, 0.912], ["N", "4c", 0.2093, 0.25, 0.4086], ["N", "8d", 0.1786, 0.5026, 0.6417]], "relaxed_in": "r²SCAN", "starting_structure": "a calculated one from the Alexandria database", "slab": {"atoms": 84, "thickness_A": 17.7, "surface_cell": {"a": 5.55, "b": 12.43, "gamma": 90.0}}}, "ground_state": {"method": "r²SCAN", "program": "dft", "energy_above_hull_meV_per_atom": 0, "magnetic_order": "none"}, "notes_on_the_results": {"notes": ["The cut breaks 26.1 La–N (2.61 to 3.15 Å) bonds per nm², besides 8.7 La–La (3.78 to 3.84 Å), 5.8 La–Cr (3.13 Å) and 2.9 La–N (3.40 Å) contacts, for the two new faces together."]}, "run_times": {"this_property": ["The learned potential PET-OMat, first guess at the structure, which DFT may not use (28 atoms): 7 s on 4 vCPUs (AMD EPYC).", "The learned potential PET-OMat, screening and relaxations of candidate slabs, 3 runs (at most 128 atoms): from 3.1 min (1 face) to 14 min (13 faces) on 16 vCPUs (AMD EPYC), summing to 21 min.", "r²SCAN relaxation in a fixed cell, 6 runs (cell with vacuum): from 35 s (56 atoms, 6 k-points, 6 steps) to 2.0 min (84 atoms, 9 k-points, 5 steps) on 16 vCPUs (Intel Xeon), summing to 7.6 min.", "r²SCAN single point, 6 runs (cell with vacuum): from 40 s (56 atoms, 8 k-points) to 1.7 min (84 atoms, 8 k-points) on 16 vCPUs (Intel Xeon), summing to 5.8 min.", "r²SCAN single point, 6 runs: from 54 s (28 atoms, 36 k-points) to 1.9 min (56 atoms, 6 k-points, cell with vacuum) on 4 vCPUs (Intel Xeon), summing to 8.2 min.", "r²SCAN single point with band energies, 3 runs (84 atoms, cell with vacuum): from 2.7 min (12 k-points, bands at 22 k-points) to 3.4 min (8 k-points, bands at 18 k-points) on 16 vCPUs (Intel Xeon), summing to 8.9 min.", "r²SCAN single point with band energies, 2 runs (28 atoms, bands at 1 k-point): 26 s (16 k-points) and 28 s (24 k-points) on 4 vCPUs (Intel Xeon).", "HSE06 single point with band energies (28 atoms, 24 k-points, bands at 2 k-points): 62 s on 16 vCPUs (Intel Xeon).", "HSE06 single point, 3 runs (56 atoms, cell with vacuum): from 3.0 min (3 k-points) to 5.8 min (6 k-points) on 16 vCPUs (Intel Xeon), summing to 12 min.", "Together these used 16 vCPU-hours.", "These runs were for 3 cuts of its faces together."]}}